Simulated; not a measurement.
{"step": "CH2C(O)CHCCHC* → CCHCCHCO* + CH2*", "face": "Rh(111)", "about": "Part of a network of reactions for the thermal atomic layer deposition of Rh on itself. The slab was cut from the crystal at rev-vdW-DF2's lattice (a = 3.811 Å), and is 6.6 Å thick, with its lowest 50% of atoms held. In rev-vdW-DF2's tests of this slab with Cl, CO and an adatom, a finer k-mesh than the energies' moved an energy of adsorption by up to 0.01 eV (0.6%), a wider cell (where the site was the same) by 0.04 eV (2.1%), and more held layers by 0.06 eV (3.0%), where the percentages are of those energies' mean size. The clean slab has no moment in rev-vdW-DF2, but r²SCAN+rVV10 has a magnetic state that is 3 meV an atom lower, which isn't used.", "method": "Plane-wave PAW DFT in our DFT code. rev-vdW-DF2 made the structures and vibrations, from starts that learned potentials proposed, and r²SCAN+rVV10, optB88-vdW and RPBE are single points on those structures. optB88-vdW is close kin to rev-vdW-DF2, so their agreement shows little, and RPBE has no dispersion, so it binds large fragments too weakly. A star marks what is adsorbed. Each fragment is alone in its cell on a clean face, where a film that grows is crowded and rough. Energies are electronic, with no zero-point energy unless they say so. The slab is Rh64, with its lowest 32 atoms held, in a cell of 1.01 nm² by 22.5 Å, with a dipole correction. Its k-mesh is 2×2 shifted for structures and 3×3 shifted for energies, which are extrapolated from a Gaussian smearing of 0.2 eV. Each energy had a search for lower electronic states. rev-vdW-DF2's also tested for a magnet, and the other methods have spin only where it found one. Wavenumbers are with the slab held still, so by the reduced mass the stretch of a bond to one of its atoms is too low, by up to about half where that atom is much the lighter. Reactants and products are each at their lowest found, and apart, from runs that aren't among those timed here. Atoms count as bonded within 1.22 times the sum of their covalent radii plus 0.1 Å, and hollows of different stacking aren't told apart.", "search": "The learned potential PET-MAD began 18 scans and 40 guesses with the bonds half made, and refined the lowest, which it also tried at 24 other places. Another learned potential climbed from 32 copies of the lowest tops. DFT tried 2 of the lowest paths, and a lower one may exist. Moves between sites and conformers are taken to be faster than the step. One calculator jumped between all these structures, which is the likely cause of any warning on its trajectory's energy.", "known_errors": ["Against 15 barriers of small molecules on Ru, Rh, Ir and NiAl, derived from measurements (three are those of functionals that match molecular beams, one of them RPBE), the mean absolute error was 0.41 eV (46% of the mean size) in rev-vdW-DF2, 0.50 (55%) in r²SCAN+rVV10, 0.35 (39%) in optB88-vdW and 0.16 (18%) in RPBE. On average rev-vdW-DF2 put the 7 from the gas 0.56 eV (77%) too low, the 5 splittings on the surface 0.29 eV (31%) too low and the 3 recombinations 0.28 eV (22%) too high. In rev-vdW-DF2, 29 differences between them of over 0.2 eV (0.87 on average) were 58% off, and 86% had the right sign. So rev-vdW-DF2 missed our pass mark (0.2 eV and 25%, with differences under 50% off and 85% right in sign). RPBE met it. Trends between faces are barely tested. No measured case had a halogen, a precursor or a large ligand, or was on Mo or a silicide.", "A random 162 steps were searched again on PET-MAD alone, about three times as hard and from another seed. In rev-vdW-DF2 its top was over 0.1 eV lower (about 14% of a typical barrier) in 24, and that much higher in 11. Only 10 of the lower ones were converged saddles that lead to the products, and those were at most 0.5 eV lower.", "As a test of the program alone, VASP made r²SCAN+rVV10 single points on the same structures for 1099 steps of smaller fragments without spin. Its barriers differed from our DFT code's by a mean 0.004 eV (0.6% of their mean size), and by at most 0.03."], "outcome": "The top is a saddle that was converged on DFT's forces, with a negative curvature along its mode. DFT relaxations from its two sides gave the structures before and after it. Those could stop at 0.05 eV/Å, so either may be a shelf and no true minimum.", "top_above_the_reactants_eV": {"rev-vdW-DF2": 1.11, "r²SCAN+rVV10": 1.23, "optB88-vdW": 1.15, "RPBE": 1.0, "range": "0.23 eV, 20% of their mean size (0.12 eV without RPBE)"}, "reaction_energy_eV": {"rev-vdW-DF2": 0.2, "r²SCAN+rVV10": 0.15, "optB88-vdW": 0.34, "RPBE": 0.26, "range": "0.19 eV, 80% of their mean size (0.19 eV without RPBE)", "signs": "agree"}, "rates": {"about": "By transition-state theory, at kT/h over the highest in free energy of the top and the two sides, with no tunnelling, diffusion or count of equivalent paths. Where two fragments meet, a constant is per site, and is to be multiplied by both coverages. The adsorbate's atoms vibrate harmonically on a rigid slab, with imaginary modes and those under 50 cm⁻¹ raised to that, which understates the entropy of what is loosely bound.", "°C": [200, 300, 400], "forward": {"rev-vdW-DF2_zero_point_change_to_the_top_eV": -0.1, "rev-vdW-DF2_prefactor_over_the_top_at_300_°C_per_s": "2.2e+13", "log10_rate_constant_per_s": {"rev-vdW-DF2": [2.5, 4.4, 5.8], "r²SCAN+rVV10": [1.1, 3.3, 4.9], "optB88-vdW": [2.0, 4.0, 5.5], "RPBE": [3.6, 5.4, 6.7], "range": [2.5, 2.1, 1.8], "range_without_RPBE": [1.4, 1.1, 0.9]}}, "backward": {"rev-vdW-DF2_zero_point_change_to_the_top_eV": 0.06, "rev-vdW-DF2_prefactor_over_the_top_at_300_°C_per_s": "1.3e+13", "log10_rate_constant_per_s": {"rev-vdW-DF2": [2.7, 4.6, 5.8], "r²SCAN+rVV10": [0.9, 3.0, 4.5], "optB88-vdW": [3.7, 5.3, 6.5], "RPBE": [4.5, 6.1, 7.1], "range": [3.6, 3.1, 2.6], "range_without_RPBE": [2.8, 2.3, 2.0]}}}, "in_rev-vdW-DF2": {"apart": {"CH2C(O)CHCCHC*": "C to 3 Rh (×2); C to 1 Rh (×4); O to 1 Rh", "CH2*": "C to 3 Rh; H to 1 Rh", "CCHCCHCO*": "C to 3 Rh; C to 1 Rh (×2); C to 2 Rh (×2); O to 1 Rh"}, "along_the_path": {"before": {"eV_against_the_top_on_the_structures_mesh": -1.0, "parting_C7–C8_Å": 1.44, "bonded": "C to 3 Rh (×2); C to 1 Rh (×4); O to 1 Rh"}, "top": {"eV_against_the_top_on_the_structures_mesh": 0.0, "parting_C7–C8_Å": 1.86, "bonded": "C to 3 Rh (×2); C to 1 Rh (×3); C to 2 Rh"}, "after": {"eV_against_the_top_on_the_structures_mesh": -0.83, "parting_C7–C8_Å": 2.98, "bonded": "C to 3 Rh (×3); C to 1 Rh (×2); C to 2 Rh; H to 1 Rh; O to 1 Rh"}}, "at_the_top": {"bonds_to_the_slab_Å": {"C1–Rh(s)": [1.95, 2.0, 2.05], "C2–Rh(s)": [2.19], "C4–Rh(s)": [2.01, 2.32, 2.51], "C5–Rh(s)": [2.18], "C7–Rh(s)": [2.19], "C8–Rh(s)": [2.1, 2.14]}, "own_bonds_Å": {"C1–C2": 1.44, "C2–C4": 1.45, "C4–C5": 1.45, "C5–C7": 1.49, "C7–C8": 1.86, "C7–O11": 1.22}, "bader_charge_e": -0.83, "bader_charges_e": {"C1": -0.33, "C2": -0.05, "C4": -0.17, "C5": -0.08, "C7": 0.88, "C8": -0.28, "O11": -1.07}, "work_function_eV": {"clean": 5.43, "with_it": 5.14}, "d_band_centre_of_the_bonded_atoms_when_clean_eV": -1.77, "largest_move_of_a_slab_atom_Å": 0.16, "wavenumbers_cm-1": "389i 117 140 188 215 295 340 385 430 441 456 483 495 526 536 630 638 811 833 840 921 994 1063 1103 1148 1257 1300 1305 1608 2921 2978 3010 3012", "structure_Å": "C1 0.00 0.00 1.24; C2 -0.81 -0.85 2.08; H3 -1.36 -0.47 2.94; C4 -0.96 -2.22 1.63; C5 -1.97 -3.13 2.12; H6 -2.68 -2.78 2.89; C7 -1.78 -4.61 2.19; C8 -0.08 -5.26 1.78; H9 0.38 -4.41 2.33; H10 -0.06 -6.18 2.38; O11 -2.41 -5.35 2.92; Rh(s) -1.51 -0.65 0.02; Rh(s) 1.38 -0.68 0.05; Rh(s) -0.07 1.68 0.16; Rh(s) -2.80 -3.00 0.11; Rh(s) -0.01 -2.94 0.02; Rh(s) -1.39 -5.31 0.14; Rh(s) 1.26 -5.30 0.12"}}, "run_times": ["a search for a fragment's poses with the learned potential PET-MAD (75 atoms): 810 s on 16 vCPUs (Intel Xeon).", "a search for a step's saddles with the learned potential PET-MAD (75 atoms): 886 s on 16 vCPUs (Intel Xeon).", "rev-vdW-DF2 search for a saddle and its ends in our DFT code, with the learned potential PET-MAD choosing the steps (75 atoms): 571 s on 16 vCPUs (AMD EPYC).", "rev-vdW-DF2 relaxation of a slab in our DFT code (64 atoms): 27 s on 16 vCPUs (AMD EPYC).", "rev-vdW-DF2 single point on a slab in our DFT code, with a search for lower electronic states, 3 runs (64 to 75 atoms): 21 to 254 s each on 16 vCPUs (AMD EPYC).", "r²SCAN+rVV10 single point on a slab in our DFT code, with a search for lower electronic states, 2 runs (64 to 75 atoms): 103 to 408 s each on 16 vCPUs (AMD EPYC, Intel Xeon).", "optB88-vdW single point on a slab in our DFT code, with a search for lower electronic states, 2 runs (64 to 75 atoms): 43 to 60 s each on 16 vCPUs (AMD EPYC).", "RPBE single point on a slab in our DFT code, with a search for lower electronic states, 2 runs (64 to 75 atoms): 26 to 55 s each on 16 vCPUs (AMD EPYC, Intel Xeon).", "searches for saddles and their ends with a learned potential, and not DFT (75 atoms): 13 s on one shared H100.", "rev-vdW-DF2 force constants of an adsorbate by finite differences in our DFT code, 2 runs (75 atoms): 396 to 945 s each on 16 vCPUs (AMD EPYC, Intel Xeon)."]}